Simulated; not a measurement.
{"material": "amorphous In₇₆Sn₂₄ oxide", "family": "amorphous oxide semiconductors", "design": {"base": "In", "second": "Sn", "second_percent": 24, "third": null, "third_percent": 0, "fourth": null, "fourth_percent": 0}, "nominal_atomic_percent": {"In": 29.01, "O": 61.83, "Sn": 9.16}, "method": "One cell of this glass, which learned potentials quenched from the melt and DFT then relaxed. One cell's values scatter about the glass's. Springs kept the hot anions from pairing. So fast a quench leaves more disorder than a real glass has, and the composition may really crystallise or unmix. VASP then calculated the cells in r²SCAN+rVV10 at one k-point, without spin. A cell counts as relaxed if no force is over 0.15 eV/Å. A learned potential proposes how the ions follow a strain or a field, and directions in which it slides are pinned. That can leave one cell's modulus a fifth too high. The moduli are Voigt's averages, an upper bound. Neighbours are counted within 1.32 times the cation's usual distance to its three nearest anions, and their means are over the cations. The mean bond length averages each kind of bond's median. The formation energy is from the elements' crystals and molecules, whose runs had their own cutoff and k-meshes, with no correction. The electrons' responses are plain r²SCAN's. ε∞ is from our DFT code, by perturbation theory on a 3×3×3 mesh, with the cells as VASP had relaxed them. The ions' part of κ is VASP's, with Born charges from a finite field at one k-point. The spectrum is VASP's, of independent electrons on a 3×3×3 mesh, with the empty bands raised by HSE06's shift. Tauc's line is fitted where α is 30,000 to 200,000 per cm, and no gap is given where it ends well below the cells' lowest transitions. The index is at 633 nm, from our DFT code's ε∞, with that spectrum's dispersion.", "check_against_measurements": {"summary": "Against measurements on dense films and bulk glasses of oxides and oxynitrides, this method's mean error, and its root-mean-square error in a change, were: density 1% low and 5% (45 cases); Young's modulus 18% low and 21% (29 cases); index 1% high and 3% (34 cases); dielectric constant κ 3% low and 37% (76 cases); Tauc gap 13% low and 23% (31 cases, and 1 with no value). Over amorphous materials of all sorts, they were 1% high and 2% for 50 bond lengths, and 1% high and 13% for 53 coordination numbers. No formation energy or thermal conductivity was compared. Those cases had ε∞ from VASP's finite field at one k-point, so the index and κ with our DFT code's ε∞ haven't been compared with measurements.", "properties": {"density": {"bar": "met", "least_change_taken_as_resolved": "12%"}, "Young's modulus": {"bar": "missed, with an error in a change of 21% (23% among films), against a bar of 11% and 64% for predicting no change", "least_change_taken_as_resolved": "26%"}, "refractive index": {"bar": "missed, with an error in a change of 4.1% among films, against a bar of 3.5% and 19% for predicting no change", "least_change_taken_as_resolved": "7%"}, "dielectric constant κ": {"bar": "missed, with an error in a change of 37% (45% among films), against a bar of 15% and 90% for predicting no change", "least_change_taken_as_resolved": "57%"}, "mean bond length": {"bar": "missed, with an error in a change of 2.7% among films, against a bar of 2% and 22% for predicting no change", "least_change_taken_as_resolved": "4%"}, "mean coordination number": {"bar": "missed, with an error in a change of 13% (15% among films), against a bar of 10% and 69% for predicting no change", "least_change_taken_as_resolved": "17%"}}}, "atoms_in_the_cell": {"In": 28, "O": 60, "Sn": 9}, "density_g_per_cm3": 6.939, "youngs_modulus_gpa": 111.837, "mean_coordination": 5.811, "mean_bond_length_angstrom": 2.14, "formation_energy_ev_per_atom": -1.784, "static_dielectric_constant": 16.722, "refractive_index": 2.205, "bulk_modulus_gpa": 104.568, "shear_modulus_gpa": 42.306, "electronic_dielectric_constant": 4.543, "hse06_gap_between_levels_at_gamma_ev": 2.064, "failures": [], "structure_from_the_learned_potential": {"cubic_cell_side_angstrom": 10.812, "positions_angstrom": {"In": [[8.695, 7.84, 9.987], [4.693, 8.952, 10.383], [10.745, 7.33, 1.844], [4.064, 10.359, 7.355], [8.006, 8.307, 4.729], [5.862, 0.088, 4.329], [0.127, 3.607, 3.749], [1.518, 1.533, 8.38], [10.699, 10.411, 4.178], [3.031, 6.047, 10.692], [6.166, 2.72, 6.938], [3.827, 7.861, 4.926], [4.986, 2.857, 2.162], [6.174, 5.13, 9.939], [2.005, 2.923, 0.476], [6.964, 10.55, 8.174], [10.13, 1.411, 0.905], [5.994, 7.57, 2.128], [1.901, 7.652, 8.014], [7.846, 4.944, 2.201], [9.23, 2.122, 6.589], [7.389, 10.385, 1.328], [2.544, 5.52, 3.043], [10.111, 9.753, 7.21], [0.582, 4.751, 7.943], [7.572, 2.279, 10.119], [9.698, 4.659, 10.494], [5.396, 7.239, 7.608]], "O": [[5.9, 10.407, 6.283], [3.233, 10.559, 9.53], [4.255, 1.457, 3.696], [5.499, 9.107, 8.521], [0.484, 3.619, 9.771], [10.395, 8.629, 0.217], [4.552, 6.433, 3.467], [1.525, 6.123, 1.264], [7.028, 4.682, 6.251], [3.427, 4.3, 1.358], [7.363, 6.556, 3.531], [7.113, 8.454, 0.48], [1.099, 6.329, 6.634], [6.25, 5.671, 1.095], [1.582, 9.737, 1.675], [0.65, 9.049, 5.747], [6.684, 1.271, 2.592], [4.326, 3.023, 5.975], [5.695, 2.88, 0.072], [6.135, 4.007, 3.452], [0.9, 0.873, 10.433], [4.03, 9.77, 4.202], [9.161, 6.999, 6.009], [10.154, 1.831, 4.711], [8.661, 3.203, 0.892], [3.537, 8.341, 6.949], [9.731, 4.126, 6.838], [1.721, 0.669, 3.813], [0.836, 9.328, 8.551], [0.485, 2.853, 1.818], [9.311, 0.423, 2.608], [3.544, 1.361, 1.188], [6.1, 7.52, 5.604], [5.259, 4.116, 8.352], [2.552, 8.051, 10.08], [8.576, 0.548, 10.689], [9.904, 6.174, 8.863], [5.194, 1.219, 8.214], [2.058, 7.316, 4.043], [8.915, 10.11, 5.449], [7.741, 1.727, 8.059], [9.159, 6.193, 0.941], [2.54, 0.734, 6.64], [5.931, 0.065, 10.579], [3.016, 2.636, 9.46], [7.38, 1.813, 5.374], [10.052, 8.335, 3.538], [4.779, 6.728, 9.766], [7.987, 4.228, 9.239], [7.211, 6.67, 8.563], [10.529, 0.964, 7.611], [2.181, 3.679, 4.146], [6.881, 9.352, 3.208], [8.529, 9.242, 8.429], [2.492, 5.54, 8.694], [1.829, 3.304, 7.007], [4.421, 9.021, 1.603], [4.316, 5.808, 6.235], [0.138, 5.694, 3.598], [8.866, 3.798, 3.566]], "Sn": [[0.241, 7.176, 5.023], [1.312, 9.654, 10.49], [3.156, 10.564, 2.566], [8.468, 5.606, 7.393], [3.552, 4.305, 7.385], [4.463, 1.356, 10.094], [5.955, 5.559, 4.764], [8.307, 1.92, 3.618], [2.807, 1.971, 5.065]]}}, "structure_relaxed_by_dft": {"cubic_cell_side_angstrom": 10.786, "positions_angstrom": {"In": [[8.663, 7.809, 9.975], [4.702, 8.937, 10.368], [10.713, 7.318, 1.847], [4.064, 10.316, 7.326], [7.974, 8.3, 4.732], [5.852, 0.11, 4.324], [0.122, 3.61, 3.756], [1.536, 1.49, 8.361], [10.662, 10.387, 4.159], [3.028, 6.035, 10.67], [6.166, 2.72, 6.918], [3.8, 7.843, 4.919], [4.972, 2.861, 2.149], [6.167, 5.108, 9.926], [1.997, 2.917, 0.467], [6.969, 10.512, 8.124], [10.11, 1.406, 0.909], [5.971, 7.562, 2.136], [1.89, 7.619, 8.004], [7.825, 4.945, 2.2], [9.216, 2.094, 6.565], [7.377, 10.364, 1.329], [2.533, 5.506, 3.022], [10.091, 9.711, 7.193], [0.581, 4.72, 7.911], [7.554, 2.262, 10.095], [9.686, 4.648, 10.478], [5.381, 7.212, 7.605]], "O": [[5.902, 10.34, 6.259], [3.213, 10.554, 9.484], [4.244, 1.461, 3.681], [5.498, 9.083, 8.506], [0.482, 3.591, 9.746], [10.361, 8.615, 0.221], [4.533, 6.423, 3.453], [1.496, 6.094, 1.24], [7.023, 4.667, 6.232], [3.42, 4.299, 1.346], [7.344, 6.545, 3.533], [7.071, 8.439, 0.477], [1.103, 6.301, 6.602], [6.224, 5.665, 1.101], [1.562, 9.715, 1.691], [0.662, 9.03, 5.728], [6.658, 1.288, 2.557], [4.324, 3.009, 5.958], [5.682, 2.894, 0.066], [6.117, 3.992, 3.454], [0.903, 0.867, 10.416], [4.018, 9.75, 4.204], [9.143, 6.992, 6.005], [10.129, 1.825, 4.689], [8.638, 3.194, 0.908], [3.524, 8.302, 6.943], [9.71, 4.104, 6.798], [1.709, 0.675, 3.811], [0.834, 9.296, 8.535], [0.49, 2.848, 1.828], [9.27, 0.415, 2.597], [3.524, 1.366, 1.173], [6.088, 7.493, 5.606], [5.256, 4.104, 8.336], [2.56, 8.041, 10.075], [8.568, 0.536, 10.653], [9.906, 6.155, 8.84], [5.196, 1.213, 8.181], [2.041, 7.306, 4.009], [8.884, 10.103, 5.455], [7.739, 1.715, 8.033], [9.122, 6.193, 0.929], [2.552, 0.723, 6.615], [5.917, 0.081, 10.569], [3.015, 2.65, 9.411], [7.337, 1.788, 5.34], [10.0, 8.327, 3.534], [4.773, 6.709, 9.745], [7.982, 4.204, 9.213], [7.202, 6.646, 8.554], [10.519, 0.947, 7.591], [2.181, 3.685, 4.135], [6.857, 9.339, 3.205], [8.517, 9.202, 8.416], [2.482, 5.518, 8.676], [1.82, 3.275, 6.965], [4.402, 9.029, 1.611], [4.293, 5.778, 6.214], [0.116, 5.69, 3.58], [8.838, 3.811, 3.573]], "Sn": [[0.236, 7.162, 5.007], [1.305, 9.629, 10.473], [3.143, 10.551, 2.568], [8.458, 5.591, 7.373], [3.544, 4.273, 7.377], [4.454, 1.365, 10.055], [5.933, 5.543, 4.757], [8.276, 1.935, 3.594], [2.795, 1.976, 5.053]]}}, "run_times": ["melt and quench on the learned potential PET-MAD-S 1.6, 2 runs (102 atoms): 2,707 to 4,583 s each on 16 vCPUs (Intel Xeon).", "r²SCAN response to a field in our DFT code, 4 runs (97 to 102 atoms): 30 to 34 s each on one H100."]}